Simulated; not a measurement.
{"material": "amorphous SiO₂/largely crystalline HfO₂ with an oxide layer of 50% La and 50% Lu, at 3.6×10¹⁴ cations/cm²", "family": "thinner and thicker dipole layers between amorphous silica and largely crystalline hafnia", "design": {"dopant": "Lu", "codopant": "La", "share": 50, "cations": 4}, "added_cations_1e14_per_cm2": {"La": 1.81, "Lu": 1.81}, "method": "Learned potentials made this structure. NEP89 quenched the two films, and PET-MAD relaxed them, and then, with every mass set to 25 u, melted the middle of the stack at 5000 K, held it at 3200 K for 4.5 ps, cooled it to 1400 K in 9 ps and then to 100 K, and relaxed it. r²SCAN at 500 eV (PAW, Γ point, dipole correction) then relaxed it for up to 12 steps, towards 0.12 eV/Å. Atoms tagged 0 stayed where the potentials put them, and those tagged 2 moved as one body. The undoped stacks' and crystalline oxides' values were calculated beforehand in the DFT code, with the same PAW files. A threshold shift is the vacuum step of a blank, which is the same stack with a layer of HfO₂, less this stack's. The blank's layer has as many cations as this one. What HSE06 adds to the blank is taken from a blank with eight. No cell was tested for whether bonds still join the silica to the hafnia.", "check_against_measurements": "At this dose the method failed its check. With La, Al and Y, mean shifts from the blank were 0.165 V off, where predicting no shift gives 0.166, though the three came out in the measured order. From the stack with no layer, which wasn't the check's zero, they were 0.05 V off. The measured values were interpolated or scaled from other doses, and the other elements and quantities are unchecked at this one. Measured with La alone, in other stacks: −55 mV for each 10¹⁴/cm² (Suarez-Segovia et al., IEEE Electron Device Letters), and −0.35 V from a cap of unknown dose (Sato et al., VLSI Symposium 2008). No measured shift was compared for Lu.", "limits": "There is no silicon channel, gate metal or fixed charge, and the layer was put at the interface by hand. The potentials have no explicit long-range electrostatics. PET-MAD's energies favour large dipoles more than r²SCAN's do, so it probably exaggerates differences between layers. The slab's free faces can set its gap. The melt's height is fixed by an assumed volume for each oxide, which the added thickness mostly repeats.", "note": "This is one small glass. Its step scatters from glass to glass by 0.6 to 1.2 V, depending on the layer, so only the mean of many is a prediction. A state's shares are as the DFT code divides it among the atoms, and another division would give other shares.", "zero_of_the_shifts": "The blank only adds HfO₂ to HfO₂, which should shift nothing, yet its vacuum step lies 0.21 ± 0.05 V from that of the stack with no layer, for an unknown cause. So the zero of these shifts is unsure by about that much, and those from the blank were mostly more negative than the measured ones.", "threshold_shift_of_all_cells_V": {"mean": -0.319, "standard_error": 0.07, "cells": 128, "mean_from_the_stack_with_no_layer": -0.106}, "r2SCAN": {"vacuum_step_hafnia_less_silica_eV": -1.1, "slab_gap_eV": 3.841, "highest_filled_state_shares": {"Si": 0.0, "O": 0.93, "Hf": 0.03, "Lu": 0.03, "La": 0.0}, "lowest_empty_state_shares": {"Si": 0.0, "O": 0.4, "Hf": 0.58, "Lu": 0.01, "La": 0.0}, "threshold_shift_V": -0.858, "largest_force_left_eV_per_angstrom": 0.106, "dopants": {"La": {"effective_coordination_number": 5.58, "oxygen_bond_angstrom": 2.412, "share_of_its_oxygens_on_Si": 0.7, "share_of_its_oxygens_on_Hf": 0.4}, "Lu": {"effective_coordination_number": 4.87, "oxygen_bond_angstrom": 2.193, "share_of_its_oxygens_on_Si": 0.5, "share_of_its_oxygens_on_Hf": 0.7}}, "Si_O_Si_bridges": 40, "oxygens_on_one_Si": 16, "O_O_bonds": 0}, "structure_from_the_learned_potentials": {"cell_angstrom": [10.5, 10.5, 28.0], "elements": "Si Si Si O Si O Si O O O O Si Si Si Si O O Si O Si Si O O Si O Si O O Si O O Si O Si O Si Si O Si Si Si O O O O O O O O Si O O O O Si O O O O O O O O O O O O O O O O O O Hf Hf O O O O O O O O O Hf O O O O O O O O Hf O O O Hf O Hf O O Hf O Hf Hf Hf O O O Hf O O Hf Hf O O Hf O O Hf Hf O O O Hf Hf O O Hf Hf O Hf O O O O Hf Hf O O Hf O O Lu Lu O La O O O La O O", "tags": "1011110001110111010111011010011010000100011100000101010010010000010101112111121121112221222121112212112211222222221122221121211112112121121212211111111111", "positions_angstrom": [[3.028, 6.416, 11.389], [4.583, 10.281, 6.182], [5.833, 5.784, 11.046], [1.676, 1.041, 12.221], [9.292, 8.832, 12.017], [8.247, 3.832, 10.168], [7.96, 3.932, 8.567], [3.571, 0.845, 5.424], [2.392, 4.998, 7.686], [10.396, 5.943, 14.488], [5.934, 6.772, 9.771], [7.43, 9.974, 15.37], [2.43, 1.911, 5.94], [3.087, 1.03, 11.504], [5.223, 2.729, 10.494], [3.001, 0.713, 9.912], [4.439, 0.126, 7.784], [9.665, 4.556, 13.961], [9.932, 1.533, 7.44], [8.551, 5.061, 11.203], [7.926, 1.05, 11.241], [4.668, 6.421, 11.996], [4.771, 2.489, 8.962], [6.611, 4.013, 14.589], [5.463, 4.294, 10.561], [3.667, 1.329, 8.586], [3.152, 6.222, 9.785], [2.744, 3.464, 5.512], [8.448, 7.494, 6.738], [8.95, 9.954, 14.84], [4.054, 0.05, 12.373], [3.612, 7.319, 6.469], [2.311, 7.766, 11.765], [7.721, 10.218, 6.0], [0.664, 5.128, 5.82], [2.115, 6.365, 8.517], [6.062, 6.389, 8.207], [8.355, 1.984, 12.45], [2.249, 4.91, 6.061], [8.604, 1.15, 8.294], [9.87, 1.815, 5.836], [2.637, 5.13, 12.3], [9.892, 8.507, 10.536], [8.875, 6.228, 10.148], [9.361, 3.34, 5.499], [0.924, 1.578, 5.371], [7.606, 2.42, 8.109], [9.434, 7.773, 8.016], [8.337, 8.736, 5.698], [9.858, 7.296, 9.486], [4.711, 6.505, 7.347], [4.008, 2.422, 11.562], [7.852, 10.403, 7.613], [8.146, 10.008, 11.79], [9.651, 4.77, 6.242], [9.295, 4.494, 7.815], [0.722, 6.492, 9.265], [6.132, 10.405, 5.655], [3.072, 6.178, 5.412], [7.181, 5.592, 11.891], [4.128, 8.732, 5.882], [7.008, 7.414, 7.432], [8.808, 6.131, 5.908], [6.715, 4.896, 8.197], [2.352, 7.602, 7.478], [8.67, 7.657, 12.95], [8.712, 0.802, 5.257], [0.052, 9.301, 12.945], [2.51, 1.845, 7.568], [8.82, 0.997, 9.876], [7.168, 8.367, 15.666], [9.632, 4.66, 12.318], [8.62, 1.664, 22.67], [8.783, 6.906, 18.507], [5.834, 8.518, 17.26], [0.929, 8.232, 15.386], [5.675, 5.082, 15.417], [8.589, 3.415, 20.716], [6.35, 10.48, 14.359], [7.23, 0.172, 16.896], [0.935, 8.65, 22.743], [4.624, 8.622, 19.091], [1.51, 0.503, 15.098], [4.662, 10.11, 16.906], [4.744, 5.152, 21.2], [8.623, 8.656, 22.679], [8.587, 10.404, 20.724], [4.766, 6.854, 17.151], [5.864, 3.406, 20.903], [3.374, 1.657, 22.682], [8.592, 6.914, 20.714], [2.573, 4.423, 15.03], [0.619, 6.909, 20.914], [1.649, 6.222, 15.563], [9.323, 7.077, 16.65], [2.17, 0.97, 17.616], [3.375, 8.648, 22.67], [7.333, 6.906, 22.296], [9.203, 1.745, 18.961], [10.0, 5.16, 21.201], [10.437, 3.292, 14.566], [1.965, 6.03, 17.459], [7.328, 3.41, 22.296], [3.34, 6.886, 20.722], [5.482, 4.78, 17.499], [1.164, 9.879, 16.717], [10.0, 8.655, 21.213], [3.334, 10.409, 20.725], [3.335, 3.397, 20.716], [3.373, 5.143, 22.676], [10.0, 1.658, 21.208], [0.933, 1.658, 22.738], [0.93, 5.158, 22.734], [7.331, 10.408, 22.304], [3.286, 6.96, 18.598], [6.649, 2.511, 15.185], [0.612, 3.408, 20.917], [2.084, 10.404, 22.313], [6.184, 8.653, 22.728], [0.613, 10.405, 20.93], [5.491, 1.642, 16.766], [3.962, 5.16, 13.812], [6.179, 5.157, 22.725], [5.566, 3.835, 13.316], [8.62, 5.164, 22.667], [8.412, 3.591, 18.726], [3.539, 10.424, 18.641], [2.288, 8.761, 18.025], [7.298, 5.462, 18.257], [2.083, 6.9, 22.307], [9.397, 7.909, 14.826], [9.812, 8.653, 19.127], [4.743, 1.657, 21.206], [3.223, 6.911, 14.532], [6.181, 1.663, 22.729], [8.096, 4.62, 14.436], [4.239, 3.226, 17.035], [4.751, 8.652, 21.203], [8.619, 10.253, 18.571], [5.859, 10.407, 20.919], [9.914, 10.395, 17.161], [2.084, 3.404, 22.305], [5.865, 6.902, 20.905], [7.365, 8.506, 18.509], [5.419, 1.514, 13.405], [2.475, 2.4, 15.915], [9.746, 5.099, 19.017], [10.233, 1.192, 13.542], [6.346, 1.59, 10.964], [4.431, 5.286, 19.101], [6.752, 3.065, 17.742], [2.43, 9.183, 13.45], [4.152, 1.582, 15.085], [4.889, 1.337, 18.903]]}, "structure_after_r2SCAN": {"cell_angstrom": [10.5, 10.5, 28.0], "elements": "Si Si Si O Si O Si O O O O Si Si Si Si O O Si O Si Si O O Si O Si O O Si O O Si O Si O Si Si O Si Si Si O O O O O O O O Si O O O O Si O O O O O O O O O O O O O O O O O O Hf Hf O O O O O O O O O Hf O O O O O O O O Hf O O O Hf O Hf O O Hf O Hf Hf Hf O O O Hf O O Hf Hf O O Hf O O Hf Hf O O O Hf Hf O O Hf Hf O Hf O O O O Hf Hf O O Hf O O Lu Lu O La O O O La O O", "tags": "1011110001110111010111011010011010000100011100000101010010010000010101112111121121112221222121112212112211222222221122221121211112112121121212211111111111", "positions_angstrom": [[3.014, 6.553, 11.367], [4.583, 10.281, 6.182], [5.802, 5.859, 11.052], [1.565, 1.257, 12.146], [9.151, 8.979, 12.024], [8.236, 3.858, 10.178], [7.96, 3.932, 8.567], [3.571, 0.845, 5.424], [2.392, 4.998, 7.686], [10.258, 6.177, 14.569], [5.931, 6.818, 9.758], [7.332, 10.273, 15.473], [2.43, 1.911, 5.94], [3.012, 1.189, 11.51], [5.172, 2.814, 10.483], [3.016, 0.753, 9.94], [4.439, 0.126, 7.784], [9.556, 4.78, 14.033], [9.932, 1.533, 7.44], [8.522, 5.1, 11.207], [7.843, 1.144, 11.233], [4.645, 6.543, 11.983], [4.771, 2.489, 8.962], [6.482, 4.3, 14.7], [5.422, 4.375, 10.562], [3.667, 1.329, 8.586], [3.152, 6.237, 9.786], [2.744, 3.464, 5.512], [8.448, 7.494, 6.738], [8.862, 10.182, 14.947], [3.92, 0.267, 12.501], [3.612, 7.319, 6.469], [2.341, 7.943, 11.682], [7.721, 10.218, 6.0], [0.664, 5.128, 5.82], [2.115, 6.365, 8.517], [6.062, 6.389, 8.207], [8.317, 2.105, 12.406], [2.249, 4.91, 6.061], [8.604, 1.15, 8.294], [9.87, 1.815, 5.836], [2.571, 5.342, 12.359], [9.761, 8.557, 10.56], [8.893, 6.231, 10.14], [9.361, 3.34, 5.499], [0.924, 1.578, 5.371], [7.606, 2.42, 8.109], [9.434, 7.773, 8.016], [8.337, 8.736, 5.698], [9.845, 7.342, 9.508], [4.711, 6.505, 7.347], [3.931, 2.577, 11.538], [7.852, 10.403, 7.613], [7.965, 10.099, 11.772], [9.651, 4.77, 6.242], [9.295, 4.494, 7.815], [0.744, 6.583, 9.3], [6.132, 10.405, 5.655], [3.072, 6.178, 5.412], [7.157, 5.66, 11.882], [4.128, 8.732, 5.882], [7.008, 7.414, 7.432], [8.808, 6.131, 5.908], [6.715, 4.896, 8.197], [2.352, 7.602, 7.478], [8.55, 7.845, 13.023], [8.712, 0.802, 5.257], [-0.095, 9.557, 12.891], [2.51, 1.845, 7.568], [8.777, 1.036, 9.885], [6.993, 8.679, 15.771], [9.571, 4.776, 12.387], [8.37, 1.994, 22.794], [8.582, 7.219, 18.628], [5.654, 8.848, 17.37], [0.735, 8.499, 15.438], [5.574, 5.396, 15.524], [8.34, 3.745, 20.84], [6.302, 10.808, 14.424], [7.111, 0.485, 16.985], [0.685, 8.98, 22.868], [4.415, 8.947, 19.204], [1.4, 0.776, 15.122], [4.523, 10.459, 17.04], [4.494, 5.483, 21.324], [8.373, 8.987, 22.804], [8.337, 10.734, 20.848], [4.583, 7.181, 17.254], [5.614, 3.736, 21.028], [3.124, 1.987, 22.806], [8.343, 7.245, 20.838], [2.45, 4.74, 15.101], [0.37, 7.239, 21.039], [1.506, 6.519, 15.63], [9.113, 7.33, 16.756], [2.01, 1.271, 17.654], [3.125, 8.978, 22.794], [7.084, 7.236, 22.42], [9.027, 2.071, 19.107], [9.75, 5.491, 21.325], [10.339, 3.531, 14.665], [1.802, 6.361, 17.526], [7.078, 3.74, 22.42], [3.091, 7.216, 20.846], [5.298, 5.112, 17.619], [1.001, 10.179, 16.741], [9.75, 8.986, 21.337], [3.084, 10.74, 20.849], [3.085, 3.727, 20.84], [3.123, 5.474, 22.8], [9.75, 1.988, 21.332], [0.683, 1.989, 22.862], [0.68, 5.488, 22.858], [7.081, 10.738, 22.428], [3.097, 7.285, 18.701], [6.518, 2.822, 15.339], [0.362, 3.738, 21.042], [1.835, 10.734, 22.438], [5.934, 8.984, 22.852], [0.363, 10.736, 21.054], [5.328, 1.977, 16.902], [3.85, 5.462, 13.9], [5.929, 5.487, 22.85], [5.437, 4.098, 13.429], [8.37, 5.495, 22.791], [8.226, 3.905, 18.849], [3.337, 10.748, 18.75], [2.125, 9.086, 18.055], [7.099, 5.788, 18.387], [1.833, 7.23, 22.431], [9.192, 8.121, 14.923], [9.606, 8.961, 19.249], [4.493, 1.988, 21.33], [3.073, 7.217, 14.574], [5.931, 1.993, 22.853], [7.982, 4.87, 14.49], [4.065, 3.556, 17.131], [4.501, 8.982, 21.328], [8.458, 10.574, 18.677], [5.609, 10.737, 21.044], [9.797, 10.733, 17.315], [1.834, 3.734, 22.429], [5.616, 7.232, 21.029], [7.176, 8.834, 18.611], [5.262, 1.781, 13.502], [2.312, 2.7, 15.983], [9.541, 5.426, 19.159], [10.174, 1.448, 13.539], [6.278, 1.696, 10.985], [4.223, 5.618, 19.21], [6.551, 3.384, 17.907], [2.228, 9.348, 13.4], [4.03, 1.898, 15.191], [4.662, 1.67, 19.031]]}, "run_times": ["melt and quench of 2 cells with the learned potential PET-MAD, 64 runs (154 atoms): 2,233 to 4,545 s each on 4 vCPUs (AMD EPYC, Intel Xeon).", "r²SCAN relaxation, 128 runs (154 atoms): 103 to 852 s each on 16 vCPUs (AMD EPYC, Intel Xeon).", "HSE06 single point, 4 runs (154 atoms): 422 to 694 s each on 16 vCPUs (AMD EPYC)."]}